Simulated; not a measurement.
{"formula": "Sc4C2SbSe", "space_group": "P-6m2", "property": "phonon-limited electrical resistivity", "method": {"name": "An attempt at harmonic phonons and their coupling to the electrons by linear response in r²SCAN, without spin–orbit coupling", "program": "dft", "known_error": "In our tests, several metals that have been made had an imaginary phonon in PBEsol, and of the 48 that didn't, three had one in r²SCAN."}, "structure": {"cell": {"a": 3.47, "c": 13.206}, "sites": [["Sc", "2g", 0, 0, 0.3587], ["Sc", "2h", "1/3", "2/3", 0.1768], ["C", "2i", "2/3", "1/3", 0.2654], ["Sb", "1a", 0, 0, 0], ["Se", "1d", "1/3", "2/3", 0.5]], "relaxed_in": "r²SCAN", "starting_structure": "a calculated one from the Open Quantum Materials Database"}, "values": {"resistivity_300K_microohm_cm": null}, "ground_state": {"method": "r²SCAN", "program": "dft", "energy_above_hull_meV_per_atom": 3, "magnetic_order": "none"}, "notes_on_the_results": {"notes": ["No value is given. In r²SCAN it has an imaginary harmonic phonon, of 4.1i meV at q = (0.25, 0.25, 0) in the reciprocal axes of the cell that is given. The crystal may distort, or be held by its atoms' own motion, or the functional may be wrong. A mode this small can also come from too few k-points. In that phonon, Sb has 97% of the atoms' mean square displacement. That displacement is 99% in the plane of a and b. Of the mean square motion between Sb and its nearest neighbours (Sc), 17% is along the bonds and the rest across them."]}, "run_times": {"this_property": ["r²SCAN single point, 2 runs (8 atoms): 6 s (98 k-points) and 16 s (784 k-points) on 4 vCPUs (Intel Xeon).", "r²SCAN relaxation (8 atoms, 363 k-points, 3 steps): 18 s on 4 vCPUs (Intel Xeon).", "r²SCAN DFPT electron–phonon coupling with its ground state, Boltzmann resistivity and Eliashberg equations, stopped early after an imaginary phonon (8 atoms, 432 k-points, 16-point q-mesh): 2.3 min on 60 vCPUs (Intel Xeon).", "Together these used 2.4 vCPU-hours."]}}